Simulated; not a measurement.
{"formula": "Rb2Dy4Cu4S9", "space_group": "C2/m", "property": "band gap", "method": {"name": "HSE06, without phonons or spin–orbit coupling", "program": "our DFT code", "known_error": "In our tests on 80 compounds of Cu or Ag, HSE06 missed the measured gap by 0.35 eV on average, and was usually too narrow."}, "notes": ["Real 4f levels can lie within the gap, and absorb light below it.", "Coordinates of k are in the reciprocal axes of the conventional cell.", "The remaining notes are on the crystal's structure and ground state.", "Dy is calculated as trivalent, with its 4f electrons held in the core, so their moment and levels are left out. Its PAW file is pslibrary's, regenerated with an added f projector that was set by agreement with VASP."], "structure": {"cell": {"a": 13.833, "b": 3.946, "c": 15.941, "beta": 109.14}, "sites": [["Rb", "4i", 0.0278, 0, 0.7698], ["Dy", "4i", 0.2325, 0, 0.6039], ["Dy", "4i", 0.3457, 0, 0.9459], ["Cu", "4i", 0.2488, 0, 0.2292], ["Cu", "4i", 0.4314, 0, 0.5394], ["S", "2a", 0, 0, 0], ["S", "4i", 0.1389, 0, 0.426], ["S", "4i", 0.2964, 0, 0.1008], ["S", "4i", 0.3421, 0, 0.7771], ["S", "4i", 0.3917, 0, 0.3757]], "relaxed_in": "r²SCAN", "starting_structure": "a calculated one from the Open Quantum Materials Database"}, "values": {"band_gap_eV": 1.83, "gap_type": "indirect", "valence_top_at": "Γ", "conduction_bottom_at": "zone-boundary point k = (1, 0, 0)", "least_direct_gap_eV": 2.01, "least_direct_gap_at": "zone-boundary point k = (1, 0, −0.5)"}, "ground_state": {"method": "r²SCAN", "program": "our DFT code", "energy_above_hull_meV_per_atom": 0, "band_gap_eV": 1.09, "magnetic_order_without_4f_moments": "none"}, "run_times": {"this_property": ["Our DFT code, HSE06 single point with band energies (19 atoms, 48 k-points, bands at 3 k-points): 2.5 h on 32 vCPUs (Intel Xeon)."]}}